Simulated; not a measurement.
{"formula": "MgGaRhO4", "space_group": "P4_122", "property": "lattice thermal conductivity", "of": {"temperature_K": 600}, "method": {"name": "the phonons' Boltzmann equation with three-phonon, four-phonon and isotope scattering, and wave-like tunnelling between branches, on forces from r²SCAN", "program": "The DFT code, phono3py 4.13 and FourPhonon 1.3, with our own scripts for the force constants", "known_error": "In our test of r²SCAN near 300 K on 44 crystals that are bonded in three dimensions, it lay typically 13% above single crystals' measured values and 50% above polycrystals', and one in ten was off by a factor of 2."}, "notes": ["The conductivity is a mean over directions, for the perfect lattice as it is at 0 K, whether or not that survives to this temperature.", "The force constants were fitted to the forces in 50 randomly displaced supercells, with Born charges found by perturbation theory with r²SCAN.", "The strongest bonds set the cubic forces' share, which says little of a loosely held atom.", "The carriers' medians are weighted by the heat that each mode carries, and that of the free path needn't be the product of the other two. These medians follow whichever modes still carry the heat, so more scattering can raise them.", "Branches are counted from the lowest at each wavevector.", "The phonons' mesh has 245 wavevectors, and a listed mode's share of the heat is that of all its equivalent wavevectors together. The modes nearest Γ also stand for the longer waves that the mesh misses, so their shares, and those of the lowest frequencies, depend on the mesh.", "Tunnelling between branches is in the conductivity, and is left out of the shares of the heat and of the medians.", "The crystal is taken as perfectly ordered, and any mixing of its elements on one kind of site, as in a solid solution, would usually lower the conductivity, and greatly if their masses differ widely.", "An element's sites are numbered in the order in which the structure lists them.", "Wavevectors q are in the reciprocal axes of the conventional cell.", "The remaining notes are on the crystal's structure and ground state.", "In our tests on compounds of Rh, Ir, Pd, Pt or Au with oxygen or a halogen, the gap in r²SCAN was typically 30 to 50% narrower than HSE06's, which may itself be too wide."], "caution": "The crystal's structure or ground state is in some doubt; see the notes after the results.", "values": {"conductivity_W_per_m_K": 13, "conductivity_by_axis_W_per_m_K": {"a": 13, "b": 13, "c": 14}, "isotopically_pure_conductivity_W_per_m_K": 13, "conductivity_in_100_nm_grains_W_per_m_K": 6.9, "conductivity_by_axis_within_one_100_nm_grain_W_per_m_K": {"a": 6.8, "b": 6.8, "c": 7.1}, "frequency_below_which_heat_is_carried_in_100_nm_grains_cm-1": {"50%": 90, "90%": 175}, "percent_of_heat_by_the_lowest_three_branches_in_100_nm_grains": 71, "lattice_thermal_diffusivity_mm2_per_s": 3.8, "isochoric_heat_capacity_MJ_per_m3_K": 3.54, "heat_carriers": {"median_free_path_nm": 85, "median_speed_km_per_s": 3.9, "median_lifetime_ps": 18, "percent_of_heat_capacity_that_carries_half_the_heat": 0.45}, "frequency_below_which_heat_is_carried_cm-1": {"50%": 66, "90%": 124}, "percent_of_heat_by_frequency_cm-1": {"0 to 40": 22, "40 to 60": 20, "60 to 80": 18, "80 to 100": 18, "100 to 120": 10, "120 to 140": 5, "140 to 160": 1, "160 to 180": 1, "over 180": 5}, "percent_of_heat_by_branch": {"1": 25, "2": 35, "3": 23, "4": 7, "5": 3, "6": 0, "7 to 84": 6}, "modes_that_carry_the_most_heat": [{"branch": 2, "at": "q = (1/7, 0, 0)", "equivalent_wavevectors": 4, "frequency_cm-1": 32, "speed_km_per_s": 4.0, "lifetime_ps": 140, "percent_of_heat": 7.2}, {"branch": 3, "at": "q = (1/7, 0, 0)", "equivalent_wavevectors": 4, "frequency_cm-1": 57, "speed_km_per_s": 7.0, "lifetime_ps": 42, "percent_of_heat": 6.6}, {"branch": 3, "at": "q = (1/7, 0, 1/5)", "equivalent_wavevectors": 8, "frequency_cm-1": 81, "speed_km_per_s": 6.9, "lifetime_ps": 18, "percent_of_heat": 4.7}, {"branch": 2, "at": "q = (1/7, 0, 1/5)", "equivalent_wavevectors": 8, "frequency_cm-1": 39, "speed_km_per_s": 3.5, "lifetime_ps": 46, "percent_of_heat": 3.2}, {"branch": 1, "at": "q = (0, 0, 1/5)", "equivalent_wavevectors": 2, "frequency_cm-1": 31, "speed_km_per_s": 4.0, "lifetime_ps": 120, "percent_of_heat": 3.1}, {"branch": 2, "at": "q = (1/7, 1/7, 1/5)", "equivalent_wavevectors": 8, "frequency_cm-1": 55, "speed_km_per_s": 3.9, "lifetime_ps": 40, "percent_of_heat": 3.1}, {"branch": 2, "at": "q = (0, 0, 1/5)", "equivalent_wavevectors": 2, "frequency_cm-1": 32, "speed_km_per_s": 4.0, "lifetime_ps": 120, "percent_of_heat": 3.0}, {"branch": 1, "at": "q = (1/7, 1/7, 0)", "equivalent_wavevectors": 4, "frequency_cm-1": 45, "speed_km_per_s": 4.0, "lifetime_ps": 63, "percent_of_heat": 2.8}], "heat_capacity_weighted_anharmonic_linewidth_percent_of_frequency": 2.0, "cubic_forces_at_classical_thermal_displacements_percent_of_harmonic": 20, "four_phonon_percent_of_heat_carrying_phonons_scattering": 5, "tunnelling_percent_of_conductivity": 5}, "structure": {"cell": {"a": 5.971, "c": 8.437}, "sites": [["Mg", "4c", 0.2539, 0.2539, 0.375], ["Ga", "4a", 0, 0.2421, 0], ["Rh", "4b", 0.5, 0.2419, 0], ["O", "8d", 0.0144, 0.2426, 0.7632], ["O", "8d", 0.2429, 0.47, 0.992]], "relaxed_in": "r²SCAN", "starting_structure": "a calculated one from the Open Quantum Materials Database"}, "ground_state": {"method": "r²SCAN", "program": "dft", "energy_above_hull_meV_per_atom": 9, "magnetic_order": "none"}, "notes_on_the_results": {"notes": ["The conductivity would be 5% higher without four-phonon scattering, and unchanged in the relaxation-time approximation.", "Our own correction for the longest sound waves, which phono3py's mesh samples poorly, gives 18% of the conductivity.", "The grains' walls are taken to scatter every phonon. The conductivity in grains includes 0.70 W/(m K) of tunnelling, which was calculated again with the walls' scattering added to the modes' widths. The values by axis within one grain include tunnelling.", "Tunnelling isn't calculated again for the mean values without four-phonon scattering and with one isotope of each element, but is held at 0.69 W/(m K).", "By the fitted force constants, the lowest optical mode at Γ is 125 cm⁻¹, moving the atoms mostly perpendicular to c, with 42% of its kinetic energy on Ga, 36% on Rh and 21% on O (13% on O2); and the lowest mode of the waves that double the cell, at Z, is 77 cm⁻¹, moving the atoms mostly perpendicular to c, with 39% of its kinetic energy on Rh, 29% on Ga and 24% on O (13% on O2 and 11% on O1). A mode can be low because its atoms are heavy, so these shares needn't show which atom is held most loosely.", "A separate calculation of its harmonic spectrum, by frozen waves, found no imaginary mode at its own wavevectors.", "The remaining notes are on the crystal's structure and ground state.", "The crystal lies 9 meV per atom above another structure of this formula, one from OQMD in space group P4_122 too but with its atoms arranged differently."]}, "run_times": {"this_property": ["Drawing of randomly displaced supercells: 2 s on 4 vCPUs (AMD EPYC).", "r²SCAN single point, 54 runs: from 9 s (84 atoms, 4 k-points) to 66 s (140 atoms, 6 k-points) on 16 vCPUs (Intel Xeon), summing to 19 min.", "r²SCAN DFPT permittivity and Born charges with their ground state (28 atoms, 64 k-points, further k-points of its own for the field's response): 43 s on 16 vCPUs (Intel Xeon).", "phono3py and FourPhonon, phonon Boltzmann transport with three-phonon scattering and randomly sampled four-phonon processes, after a fit of force constants to given forces (28 atoms, 245 three-phonon q-points): 4.2 min on 16 vCPUs (AMD EPYC).", "Together these used 6.4 vCPU-hours."]}}